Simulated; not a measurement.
{"formula": "Pd21Ge8", "space_group": "I4_1/a", "property": "lattice thermal conductivity", "of": {"temperature_K": 600}, "method": {"name": "the phonons' Boltzmann equation with three-phonon, four-phonon and isotope scattering but none by electrons, and wave-like tunnelling between branches, on forces from r²SCAN", "program": "The DFT code, phono3py 4.13 and FourPhonon 1.3, with our own scripts for the force constants", "known_error": "In our tests near 300 K, some in PBEsol, crystals that were too anharmonic for this method or had imaginary modes came out at 0.3 to 4 times the measured value."}, "notes": ["In r²SCAN the crystal has no gap, or one of under 0.1 eV. Heat that electrons carry, which is most of a good metal's, is left out, and so is their scattering of phonons. In our test, InAs, InSb and black phosphorus, whose calculated gaps are under 0.1 eV, came within 13% of their measured conductivities. Cu, TiC and θ-TaN came within 15% of the lattice's part in published calculations that have that scattering, but W was 4 times as high. Al was about 2 to 3.5 times as high as published even without it. TiN, HfN, TaC and NbC, which were checked for their high values, were 4 to 9 times as high as published lattice parts.", "An element's sites are numbered in the order in which the structure lists them.", "The supercells' electrons are smeared by 0.2 eV, which weakens any anomaly that comes from the Fermi surface.", "Wavevectors q are in the reciprocal axes of the conventional cell. After ≡ comes the shortest equivalent one."], "caution": "Some of these results are doubtful; see the notes after them.", "structure": {"origin_choice": 2, "cell": {"a": 13.143, "c": 10.067}, "sites": [["Pd", "4a", 0, 0.25, 0.125], ["Pd", "16f", 0.0143, 0.03, 0.1359], ["Pd", "16f", 0.0533, 0.3394, 0.7281], ["Pd", "16f", 0.0821, 0.3575, 0.3462], ["Pd", "16f", 0.0911, 0.0032, 0.4274], ["Pd", "16f", 0.2023, 0.4724, 0.1384], ["Ge", "16f", 0.0958, 0.3737, 0.9713], ["Ge", "16f", 0.0968, 0.0468, 0.677]], "relaxed_in": "r²SCAN", "starting_structure": "a calculated one from the Materials Project"}, "values": {"conductivity_W_per_m_K": null}, "ground_state": {"method": "r²SCAN", "program": "dft", "energy_above_hull_meV_per_atom": 0, "magnetic_order": "none"}, "notes_on_the_results": {"notes": ["The conductivity isn't settled, since in displacements as large as thermal motion's at 600 K the cubic forces are 30.3% of the harmonic ones, and we trust force constants of the lattice at rest only up to 30%. The fitted force constants give no imaginary phonon.", "Its phonons' widths are on average 13.1% of their frequencies, where we trust this perturbation theory only up to 8%. The solution itself came to 0.66 W/(m K), as a mean over directions. That and the figures below may be far off, and count as no values. In our tests, crystals that were too anharmonic mostly came out at 0.4 to 0.9 times their measured conductivities, but CuI at 4 times. The force constants were fitted to the forces in 36 randomly displaced supercells, without the long-range forces of Born charges, which need a gap.", "By direction, the solution came to 0.68 W/(m K) in the plane of a and b, and 0.63 along c.", "The heat capacity is 2.73 MJ/(m³ K). In displacements as large as classical thermal motion's, the cubic forces are 30% of the harmonic ones. The strongest bonds set that figure, which says little of a loosely held atom. Over all the modes, most of which carry little heat, the phonons' widths are on average 13.1% of their frequencies. Four-phonon collisions make 27% of the scattering of those that carry the heat.", "Half of the heat is carried by phonons below 29 cm⁻¹, and nine tenths below 123, in a spectrum that reaches 245. Half is carried by free paths of over 2.2 nm, in modes that hold 0.48% of the heat capacity. Half is carried by phonons that are faster than 1.6 km/s, and half by those that live longer than 1.4 ps. These medians follow whichever modes still carry the heat, so more scattering can raise them.", "By frequency, in steps of 20 cm⁻¹ from zero, the shares of the heat are 34, 27, 12, 7, 6, 4, 3 and 3%, with 5% above 160. By branch, counted from the lowest at each wavevector, the first 6 carry 26, 25, 5, 1, 4 and 3%, and the other 168 together 36%.", "These are the 8 modes with the largest shares of the heat on this mesh of 90 wavevectors, each with its number of equivalent wavevectors, its frequency, speed and lifetime, and their joint share: branch 1 at q = (1/3, 0, 0), ×4, 10 cm⁻¹, 2.0 km/s, 7.4 ps, 11.0%; branch 2 at q = (1/3, 0, 0), ×4, 16 cm⁻¹, 1.9 km/s, 6.1 ps, 7.5%; branch 2 at q = (1/3, 1/3, 1/5), ×8, 30 cm⁻¹, 2.1 km/s, 1.9 ps, 4.3%; branch 3 at q = (0, 0, 1/5), ×2, 29 cm⁻¹, 3.8 km/s, 2.3 ps, 4.1%; branch 2 at q = (1/3, 0, 1/5), ×8, 19 cm⁻¹, 1.7 km/s, 2.5 ps, 3.9%; branch 2 at q = (1/3, 1/3, 0), ×4, 26 cm⁻¹, 2.5 km/s, 2.0 ps, 3.6%; branch 1 at q = (1/3, 0, 1/5), ×8, 15 cm⁻¹, 1.5 km/s, 2.8 ps, 3.4%; branch 1 at q = (0, 0, 1/5), ×2, 13 cm⁻¹, 1.9 km/s, 6.7 ps, 2.8%. The modes nearest Γ also stand for the longer waves that the mesh misses, so their shares, and those of the lowest frequencies, depend on the mesh. The four-phonon rates are sampled at random, so the lifetime and share of a mode that is scattered mostly that way can be far off.", "It would be 8% higher without four-phonon scattering, the same with one isotope of each element, and the same by relaxation times. Tunnelling between modes gives 81% of it, or 0.54 W/(m K), which is left out of the shares of the heat above. Our own correction for the longest sound waves, which phono3py's mesh samples poorly, gives 3% of the conductivity. In grains of 100 nm, whose walls scatter every phonon, it is 0.65 W/(m K), or 98% as much. That includes 0.54 W/(m K) of tunnelling, which was calculated again with the walls' scattering added to the modes' widths. Of the heat in those grains, tunnelling aside, half is carried below 30 cm⁻¹ and nine tenths below 126, and the lowest three branches carry 55%. With tunnelling, the conductivity within such a grain is 0.67 W/(m K) along a, 0.67 along b and 0.63 along c. Tunnelling isn't calculated again for the mean values without four-phonon scattering and with one isotope of each element, but is held at 0.54 W/(m K).", "By the fitted force constants, the lowest optical mode at Γ is 37 cm⁻¹, with 80% of its kinetic energy on Pd (20% on Pd6 and 17% on Pd4) and 20% on Ge (17% on Ge1); and the lowest mode of the waves that double the cell, at the zone-boundary point q = (0, 0, 1) ≡ (1, 0, 0), is 20 cm⁻¹, moving the atoms mostly perpendicular to c, with 82% of its kinetic energy on Pd (22% on Pd6 and 18% on Pd3) and 18% on Ge (13% on Ge1). Under 40 cm⁻¹ the fit can be off by tens of cm⁻¹, and can hide a weak instability. A mode can be low because its atoms are heavy, so these shares needn't show which atom is held most loosely.", "At 600 K its phonons are strongly damped. Heat then also shifts their frequencies, which is left out, and can change the value by a third or more.", "A separate calculation of its harmonic spectrum, by frozen waves, found no imaginary mode at its own wavevectors."]}, "run_times": {"this_property": ["Drawing of randomly displaced supercells: 5 s on 4 vCPUs (Intel Xeon).", "r²SCAN single point, 40 runs: from 2.2 min (174 atoms, 16 k-points) to 15 min (290 atoms, 12 k-points) on 16 vCPUs, summing to 4.0 h.", "phono3py and FourPhonon, phonon Boltzmann transport with three-phonon scattering and randomly sampled four-phonon processes, after a fit of force constants to given forces (58 atoms, 90 three-phonon q-points): 14 min on 16 vCPUs (Intel Xeon).", "Together these used 68 vCPU-hours."]}}